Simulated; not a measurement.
{"formula": "C3H9AlCl2OSi", "space_group": "P2_1/c", "property": "electric field gradients and quadrupole couplings", "method": {"name": "r²SCAN+rVV10", "program": "dft", "known_error": "In our tests on 74 crystals, 83 quadrupole couplings of various elements lay typically 10% from the measured ones, and within 25% four times in five, though small ones can be far off."}, "notes": ["The gradients are for atoms at rest. Vzz is the tensor's principal value of largest size. A coupling is the size of eQVzz/h, for the isotope's tabulated quadrupole moment Q (Stone, IAEA, INDC(NDS)-0833, 2021). A site's number counts its element's sites in the structure's order.", "Our tests had no ²H. Where water or a CH₃, NH₃ or NH₄ group turns, a measured coupling is an average, and can be far smaller.", "The remaining notes are on the crystal's structure and ground state.", "In a crystal of molecules, the gap in r²SCAN+rVV10 was typically 35 to 45% narrower than by G₀W₀ in our tests."], "values": {"sites": {"Al": {"Vzz_1e21_V_per_m2": 2.22, "asymmetry": 0.05, "isotope": "27Al", "quadrupole_coupling_size_MHz": 7.86, "highest_NQR_line_MHz": 2.36}, "H1": {"Vzz_1e21_V_per_m2": 2.83, "asymmetry": 0.02, "isotope": "2H", "quadrupole_coupling_size_MHz": 0.195, "highest_NQR_line_MHz": 0.148}, "H2": {"Vzz_1e21_V_per_m2": 2.84, "asymmetry": 0.02, "isotope": "2H", "quadrupole_coupling_size_MHz": 0.196, "highest_NQR_line_MHz": 0.148}, "H3": {"Vzz_1e21_V_per_m2": 2.85, "asymmetry": 0.02, "isotope": "2H", "quadrupole_coupling_size_MHz": 0.197, "highest_NQR_line_MHz": 0.149}, "H4": {"Vzz_1e21_V_per_m2": 2.82, "asymmetry": 0.02, "isotope": "2H", "quadrupole_coupling_size_MHz": 0.195, "highest_NQR_line_MHz": 0.147}, "H5": {"Vzz_1e21_V_per_m2": 2.82, "asymmetry": 0.03, "isotope": "2H", "quadrupole_coupling_size_MHz": 0.195, "highest_NQR_line_MHz": 0.147}, "H6": {"Vzz_1e21_V_per_m2": 2.85, "asymmetry": 0.02, "isotope": "2H", "quadrupole_coupling_size_MHz": 0.197, "highest_NQR_line_MHz": 0.149}, "H7": {"Vzz_1e21_V_per_m2": 2.85, "asymmetry": 0.02, "isotope": "2H", "quadrupole_coupling_size_MHz": 0.197, "highest_NQR_line_MHz": 0.149}, "H8": {"Vzz_1e21_V_per_m2": 2.84, "asymmetry": 0.02, "isotope": "2H", "quadrupole_coupling_size_MHz": 0.196, "highest_NQR_line_MHz": 0.148}, "H9": {"Vzz_1e21_V_per_m2": 2.84, "asymmetry": 0.03, "isotope": "2H", "quadrupole_coupling_size_MHz": 0.196, "highest_NQR_line_MHz": 0.148}, "Si": {"Vzz_1e21_V_per_m2": 8.31, "asymmetry": 0.06}, "C1": {"Vzz_1e21_V_per_m2": -0.94, "asymmetry": 0.22}, "C2": {"Vzz_1e21_V_per_m2": -0.93, "asymmetry": 0.35}, "C3": {"Vzz_1e21_V_per_m2": -0.99, "asymmetry": 0.42}, "O": {"Vzz_1e21_V_per_m2": -6.35, "asymmetry": 0.58, "isotope": "17O", "quadrupole_coupling_size_MHz": 3.93, "highest_NQR_line_MHz": 1.11}, "Cl1": {"Vzz_1e21_V_per_m2": 11.8, "asymmetry": 0.16, "Vzz_axis": "towards a neighbouring Al", "isotope": "35Cl", "quadrupole_coupling_size_MHz": 23.2, "highest_NQR_line_MHz": 11.7}, "Cl2": {"Vzz_1e21_V_per_m2": 12.0, "asymmetry": 0.14, "Vzz_axis": "towards a neighbouring Al", "isotope": "35Cl", "quadrupole_coupling_size_MHz": 23.6, "highest_NQR_line_MHz": 11.8}}}, "structure": {"cell": {"a": 6.713, "b": 9.236, "c": 14.397, "beta": 105.31}, "sites": [["Al", "4e", 0.0321, 0.0617, 0.4216], ["H", "4e", 0.0404, 0.0274, 0.1494], ["H", "4e", 0.0998, 0.6051, 0.4609], ["H", "4e", 0.1284, 0.6742, 0.3502], ["H", "4e", 0.1895, 0.1178, 0.7672], ["H", "4e", 0.3072, 0.1361, -0.0137], ["H", "4e", 0.3909, 0.2456, 0.7901], ["H", "4e", 0.4216, 0.0791, 0.735], ["H", "4e", 0.4602, 0.0794, 0.0993], ["H", "4e", 0.5069, 0.2497, 0.053], ["Si", "4e", 0.1989, 0.2447, 0.6182], ["C", "4e", 0.0181, 0.6293, 0.3862], ["C", "4e", 0.3113, 0.1644, 0.7387], ["C", "4e", 0.3861, 0.1739, 0.0588], ["O", "4e", 0.0967, 0.0973, 0.5492], ["Cl", "4e", 0.1633, 0.7231, 0.1563], ["Cl", "4e", 0.2848, 0.0032, 0.3689]], "relaxed_in": "r²SCAN+rVV10", "starting_structure": "a measured one from the Crystallography Open Database"}, "ground_state": {"method": "r²SCAN+rVV10", "program": "dft", "energy_above_hull_meV_per_atom": 16, "magnetic_order": "none"}, "notes_on_the_results": {"notes": ["By Löwdin's projections, Cl1's p orbital along the axis of Vzz holds 1.70 electrons, and the two across it 1.90 each on average; Cl2's p orbital along the axis of Vzz holds 1.70 electrons, and the two across it 1.90 each on average. These counts move charge from anions to cations, so they compare only between sites with like neighbours, and to about 0.03 electron. In our tests such counts followed large changes of a gradient, but not always those of about 10%.", "The remaining notes are on the crystal's structure and ground state.", "Its volume ends 6% smaller than in the measured structure from which it began. The calculation leaves out thermal and zero-point expansion."]}, "run_times": {"this_property": ["r²SCAN+rVV10 single point with electric field gradients (68 atoms, 48 k-points): 26 s on 16 vCPUs (AMD EPYC).", "r²SCAN+rVV10 single point (68 atoms, 48 k-points): 41 s on 16 vCPUs (AMD EPYC).", "Together these used 18 vCPU-minutes."]}}